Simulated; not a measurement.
{"formula": "Nd(NO3)3·6H2O", "space_group": "P-1", "property": "band gap", "method": {"name": "HSE06, without phonons or spin–orbit coupling", "program": "our DFT code", "known_error": "In our tests on crystals of molecules or rare-gas atoms, HSE06's gap was 2 to 4.6 eV narrower than our G₀W₀'s and 3.8 narrower than one measured band gap, though 0.3 above one edge of absorption."}, "notes": ["The nitrate ion also absorbs light near 4.1 eV, by an excitation within the ion, which a band gap leaves out (in water at 303 nm: Holliman et al., 2017, Sci. Rep. 7, 11105).", "Real 4f levels can lie within the gap, and absorb light below it.", "Coordinates of k are in the reciprocal axes of the conventional cell.", "The remaining notes are on the crystal's structure and ground state.", "Nd is calculated as trivalent, with its 4f electrons held in the core, so their moment and levels are left out. Its PAW file is pslibrary's, regenerated with an added f projector that was set by agreement with VASP."], "caution": "The crystal's structure or ground state is in some doubt; see the notes after the results.", "values": {"band_gap_eV": 5.36, "gap_type": "direct", "valence_top_at": "zone-boundary point k = (0, 0.5, 0)", "conduction_bottom_at": "zone-boundary point k = (0, 0.5, 0)", "least_direct_gap_eV": 5.36}, "structure": {"cell": {"a": 6.555, "b": 8.952, "c": 11.543, "alpha": 69.17, "beta": 88.24, "gamma": 70.55}, "sites": [["N", "2i", 0.0653, 0.1635, 0.0059], ["N", "2i", 0.0734, 0.1667, 0.6747], ["N", "2i", 0.1804, 0.2688, 0.3151], ["H", "2i", 0.2016, 0.5341, 0.9909], ["H", "2i", 0.2196, 0.5303, 0.4843], ["H", "2i", 0.2411, 0.841, 0.4376], ["H", "2i", 0.2747, 0.8329, 0.8815], ["H", "2i", 0.3017, 0.749, 0.2124], ["H", "2i", 0.3667, 0.8937, 0.1131], ["H", "2i", 0.382, 0.6791, 0.633], ["H", "2i", 0.395, 0.6628, 0.7746], ["H", "2i", 0.3945, 0.3594, 0.0269], ["H", "2i", 0.4212, 0.8966, 0.473], ["H", "2i", 0.4131, 0.3564, 0.5444], ["H", "2i", 0.4571, 0.8707, 0.7993], ["Nd", "2i", 0.1956, 0.4034, 0.7742], ["O", "2i", -0.004, 0.9272, 0.9024], ["O", "2i", 0.0309, 0.0739, 0.6302], ["O", "2i", 0.0641, 0.6933, 0.065], ["O", "2i", 0.0733, 0.6966, 0.324], ["O", "2i", 0.0896, 0.3398, 0.3894], ["O", "2i", 0.1018, 0.3401, 0.2022], ["O", "2i", 0.2604, 0.1336, 0.7216], ["O", "2i", 0.2577, 0.1161, 0.9791], ["O", "2i", 0.2842, 0.4479, 0.9587], ["O", "2i", 0.2992, 0.4472, 0.5629], ["O", "2i", 0.3402, 0.1372, 0.3501], ["O", "2i", 0.3878, 0.6018, 0.7196], ["O", "2i", 0.3848, 0.7967, 0.4837], ["O", "2i", 0.4189, 0.7792, 0.8599], ["O", "2i", 0.4237, 0.7781, 0.174]], "relaxed_in": "r²SCAN+rVV10", "starting_structure": "a calculated one from the Materials Project"}, "ground_state": {"method": "r²SCAN+rVV10", "program": "our DFT code", "energy_above_hull_meV_per_atom": 0, "band_gap_eV": 3.87, "magnetic_order_without_4f_moments": "none"}, "notes_on_the_results": {"notes": ["The remaining notes are on the crystal's structure and ground state.", "Learned potentials relaxed some other structures of this formula and put them higher, and DFT didn't calculate them, so one may still be lower."]}, "run_times": {"this_property": ["Our DFT code, HSE06 single point with band energies (62 atoms, 12 k-points, bands at 6 k-points): 5.7 min on 16 vCPUs (AMD EPYC)."]}}